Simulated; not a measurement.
{"formula": "Sr3P14", "space_group": "P2_1/c", "property": "point defect", "of": {"defect": "Si on P's site", "site": ["P", "4e", 0.3796, 0.7079, 0.7287]}, "method": {"name": "r²SCAN supercell at one k-point, searched from several starting structures in PBEsol, corrected for its size, and set against HSE06's band edges", "program": "VASP 6.6.1, with our DFT code for the band edges and the permittivity, and pydefect 0.10.1 for the correction", "known_error": "Twenty-four acceptors' levels were 0.26 eV from measured ones on average, and mostly too deep; formation energies were 0.5 eV off for Schottky and Frenkel pairs, nearly all in halides, and a like calculation of neutral oxygen vacancies was 0.8 eV off."}, "notes": ["The remaining notes are on the crystal's structure and ground state.", "The gap in r²SCAN is typically 20 to 30% too narrow, by our tests."], "caution": "Some of these results are doubtful; see the notes after them.", "values": {"host_band_gap_eV": 2.54, "stable_charges": [1, -1], "further_charges_may_be_stable": true, "transition_levels": [{"charges": "+1/-1", "above_valence_band_eV": 0.81, "below_conduction_band_eV": 1.73}], "formation_energy_with_fermi_level_at_valence_band_top_eV": {"+1": 0.75, "0": 1.57, "-1": 2.37}, "formation_energy_with_fermi_level_in_mid_gap_eV": 1.1, "growth_for_these_energies": {"favours_the_defect": "most", "chemical_potentials_from_elements_at_0_K_eV": {"Si": -0.4, "P": -0.07}, "in_equilibrium_with": ["solid SrP₇ (structure by analogy)", "solid SrP₃ from the Materials Project", "solid Sr₃Si₈P₁₄ (structure by analogy)"]}, "capture_of_a_carrier": {"charge_before": 0, "captures": "electron", "zero_phonon_line_eV": 1.74, "relaxation_energy_eV": 0.54, "mean_phonon_energy_meV": 31, "huang_rhys_factor": 17.4, "classical_barrier_to_nonradiative_capture_eV": 0.66, "emission_peak_if_radiative_eV": 1.2, "emission_width_at_300_K_eV": 0.42}}, "structure": {"cell": {"a": 6.386, "b": 12.804, "c": 11.782, "beta": 122.72}, "sites": [["Sr", "2a", 0, 0, 0], ["Sr", "4e", 0.1954, 0.1578, 0.3872], ["P", "4e", 0.0273, 0.1472, 0.6461], ["P", "4e", 0.2454, 0.2273, 0.1376], ["P", "4e", 0.2526, 0.0021, 0.684], ["P", "4e", 0.2792, 0.0822, 0.859], ["P", "4e", 0.3796, 0.7079, 0.7287], ["P", "4e", 0.3888, 0.6758, 0.5485], ["P", "4e", 0.4266, 0.5516, 0.8186]], "relaxed_in": "r²SCAN", "starting_structure": "a calculated one from the Materials Project"}, "ground_state": {"method": "r²SCAN", "program": "our DFT code", "energy_above_hull_meV_per_atom": 3, "magnetic_order": "none"}, "notes_on_the_results": {"notes": ["Charges from +1 to −1 were calculated, in a supercell of 68 atoms whose images lie 11.8 Å apart. There, at one mean-value k-point, away from Γ, VASP relaxed ten defect structures with PBEsol, and then, with r²SCAN, the best at each charge that the defect held. A relaxation stops, often at its first step in the second functional, once it is predicted to gain under 4 meV more in the first or 8 meV in the second, and that gain is counted. One that runs out of steps may have up to 50 meV left. The size correction (after Kumagai and Oba) uses a static permittivity of 12.0 to 15.0 by axis. Of three sites it is on the one that is lowest at a charge of −1, by 0.10 and 0.74 eV in PBEsol. Its other charges were started only there, and on another site its levels may differ. Of the seven sites that P has, only three were calculated.", "Aligned by the mean electrostatic potential, HSE06's valence-band top lies 0.29 eV below r²SCAN's, and its conduction-band bottom 0.16 eV above r²SCAN's, whose gap is 2.10 eV with the supercell's settings. Unless it is said below, a deep level stays put while those edges move, so its depth changes by that edge's shift.", "The level (+1/−1) takes more than one electron at once, but there the charge 0 lies 0.01 eV higher, so near that a negative U isn't shown.", "At a charge of −1, it has 3 P at 2.29 Å, where P had 3 P at 2.20 Å. At a charge of +1, it has 3 P at 2.23 to 2.33 Å, where P had 3 P at 2.20 Å, and lies 0.6 Å off the site, and one P atom has moved 0.7 Å towards the defect's site.", "These energies put the crystal 3 meV per atom above its competing phases of other formulas, which is within the functional's error, so it is taken as level with them, which narrows the chemical potentials' range or fixes them.", "At a charge of 0 the defect can capture an electron from the conduction-band bottom, which frees 1.74 eV. The atoms then move, by 3.5 amu^½ Å in mass-weighted distance, and give 0.54 eV to phonons, so the emission peaks at 1.20 eV. Of that relaxation, 0.11 eV is the correction for the cell's size, mostly for the ions' polarisation beyond it. The motion and its forces are only those within the cell. By the forces that set off that motion, the phonons' mean energy is 31 meV, and so the Huang–Rhys factor is 17. That makes the band 0.31 eV wide at half its height in the cold, and 0.42 eV at 300 K. The two states' parabolas cross 0.66 eV up, which is the classical barrier to capture without light. Any error in HSE06's gap passes into these energies. This capture is at the level (0/−1), 0.80 eV above the valence-band top and 1.74 eV below the conduction-band bottom. That isn't among the levels above, since the state at a charge of 0 misses being stable by 0.01 eV where it comes nearest. In that state, with one unpaired electron and 56% of the atoms' spin on one Si, it has 3 P at 2.25 Å, where P had 3 P at 2.20 Å. Stiff modes rule the phonons' mean energy, so the Huang–Rhys factor is a lower bound. The electron is taken from its band's edge, though by this method it first traps itself in this crystal, by perhaps 0.25 eV, which would lower the zero-phonon line by as much. In our tests in GaN, this method's emission peaks were 0.15 to 0.9 eV too low.", "With the Fermi level less than 0.17 eV below the conduction-band bottom its energy is below zero, so it would form until it had pushed the Fermi level back.", "Only the nearest neighbours are listed, so longer bonds may be left out. HSE06 often makes so wide a gap too narrow, by a few tenths of an eV or, in the widest, by over 2 eV, so levels may lie further from one edge or both than is given, and one just inside the true gap may be missed. The edges' error also passes into the formation energies of charged states, and of those with a shallow or localised carrier."]}, "run_times": {"this_property": ["Our DFT code, r²SCAN single point (34 atoms, 12 k-points): 18 s on 4 vCPUs (AMD EPYC).", "Our DFT code, HSE06 single point with band energies (34 atoms, 12 k-points, bands at 6 k-points): 5.8 min on 32 vCPUs (AMD EPYC).", "Our DFT code, r²SCAN single point with band energies (34 atoms, 45 k-points, bands at 4 k-points): 15 s on 16 vCPUs (AMD EPYC).", "Our DFT code, r²SCAN DFPT Γ-point phonons, permittivity and Born charges with their ground state (34 atoms, 24 k-points, further k-points of its own for the field's response): 5.3 min on 16 vCPUs (Intel Xeon).", "pydefect, finite-size charge corrections, 11 runs: 2 to 3 s each on 4 vCPUs (AMD EPYC), summing to 26 s.", "Its runs, timed or not, include those on the perfect crystal, and any on an element, but not those behind its hull of competing phases."]}}